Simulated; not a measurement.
{"formula": "Ti6Sn2N", "space_group": "P-3m1", "property": "Bader charges", "method": {"name": "r²SCAN, with Bader's analysis of the density", "program": "our DFT code", "known_error": "In our tests on over 100 crystals, our DFT code's and VASP's mean charges of an element differed by 0.01 e in the median, and by about 0.3 e at most, in perchlorates, where our DFT code's match a calculation with all the electrons."}, "notes": ["A Bader charge is not an oxidation state: in a salt it's usually smaller, and in an alloy it also counts how the atoms share the space.", "Our own script averages the atoms' charges, and gives any maximum of the density on a bond between two like atoms of a non-metal or metalloid to those atoms.", "Electrons between the atoms, as in an electride, count as an atom's unless the density has a maximum there.", "The values leave out spin–orbit coupling."], "caution": "The crystal's structure or ground state is in some doubt; see the notes after the results.", "values": {"mean_charges_e": {"Ti": 0.88, "Sn": -1.66, "N": -1.93}, "mean_basin_volumes_Å3": {"Ti": 12.9, "Sn": 28.5, "N": 11.3}}, "structure": {"cell": {"a": 5.913, "c": 4.803}, "sites": [["Ti", "6i", 0.1627, 0.8373, 0.2574], ["Sn", "2d", "1/3", "2/3", 0.7564], ["N", "1a", 0, 0, 0]], "relaxed_in": "r²SCAN", "starting_structure": "a calculated one from the Open Quantum Materials Database"}, "ground_state": {"method": "r²SCAN", "program": "our DFT code", "energy_above_hull_meV_per_atom": 0, "magnetic_order": "antiferromagnetic", "kind_of_order_is_decided_in_this_method": false}, "notes_on_the_results": {"notes": ["The remaining notes are on the crystal's structure and ground state.", "The magnetic order is undecided, since the lowest states are too close to rank with confidence. Only some starts reach its moments, and DFT often gives such a metal moments that the real one lacks, so this one's may not be real."]}, "run_times": {"this_property": ["Our DFT code, r²SCAN single point with Bader charges (18 atoms, 450 k-points, spin-polarised): 77 s on 16 vCPUs (AMD EPYC)."]}}